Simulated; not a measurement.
{"formula": "La6MnSn2S14", "space_group": "P3", "property": "infrared spectrum", "method": {"name": "r²SCAN, from the harmonic vibrations at Γ and the Born charges, with those charges from Berry phases, and with the electronic permittivity in PBEsol+U (U = 3.9 eV on Mn)", "program": "dft", "known_error": "In our tests of r²SCAN on 200 measured infrared and Raman lines of 41 crystals, half of the frequencies were within 1.6% and nine in ten within 7%, soft ones worst, but no intensity was compared with a measurement; none of those tests was on a magnet."}, "notes": ["By symmetry, the optical modes are 22A + 22E, seen in both Raman and infrared spectra.", "Only a few kinds of bond are examined in naming a mode's motion, so it may also stretch others.", "The lines are at their harmonic, transverse frequencies. Stability away from Γ wasn't calculated. Intensities are areas, averaged over directions and for a mole of the formula as it's written. A relative one has the largest as 100. Brackets give the direction of the field that is absorbed. Only the main shares of the kinetic energy are given.", "The values leave out spin–orbit coupling.", "The remaining notes are on the crystal's structure and ground state.", "r²SCAN can choose the wrong magnetic order, or give one to a crystal that really has none."], "caution": "Some of these results are doubtful; see the notes after them.", "structure": {"cell": {"a": 10.364, "c": 6.05}, "sites": [["La", "3d", 0.1338, 0.3559, 0], ["La", "3d", 0.3573, 0.2248, 0.4958], ["Mn", "1a", 0, 0, 0.7218], ["Sn", "1b", "1/3", "2/3", 0.578], ["Sn", "1c", "2/3", "1/3", 0.0703], ["S", "1b", "1/3", "2/3", 0.189], ["S", "1c", "2/3", "1/3", 0.6821], ["S", "3d", 0.0921, 0.2451, 0.4837], ["S", "3d", 0.092, 0.5755, 0.7423], ["S", "3d", 0.2443, 0.15, 0.9537], ["S", "3d", 0.5145, 0.0924, 0.236]], "relaxed_in": "r²SCAN", "starting_structure": "a guess, made by putting other elements into another crystal's structure, and relaxing or resizing it with learned potentials"}, "values": {"infrared_active_lines": 44, "strongest_line_cm-1": 169, "its_intensity_km_per_mol": 1933, "total_intensity_km_per_mol": 11157, "highest_polar_longitudinal_frequency_cm-1": 402, "lines": [{"frequency_cm-1": 48, "symmetry": "A (∥ c)", "relative_intensity": 4, "raman_active": true, "kinetic_energy": "La 81%, S 18%"}, {"frequency_cm-1": 68, "symmetry": "E (⊥ c)", "relative_intensity": 0, "raman_active": true, "kinetic_energy": "La 47%, Sn 36%, S 16%"}, {"frequency_cm-1": 73, "symmetry": "E (⊥ c)", "relative_intensity": 0, "raman_active": true, "kinetic_energy": "La 57%, Sn 30%"}, {"frequency_cm-1": 76, "symmetry": "A (∥ c)", "relative_intensity": 0, "raman_active": true, "kinetic_energy": "La 50%, Mn 21%, Sn 20%"}, {"frequency_cm-1": 78, "symmetry": "E (⊥ c)", "relative_intensity": 0, "raman_active": true, "kinetic_energy": "La 86%"}, {"frequency_cm-1": 78, "symmetry": "A (∥ c)", "relative_intensity": 6, "raman_active": true, "kinetic_energy": "La 48%, Mn 21%, S 21%"}, {"frequency_cm-1": 89, "symmetry": "E (⊥ c)", "relative_intensity": 0, "raman_active": true, "kinetic_energy": "La 45%, Sn 34%, S 16%"}, {"frequency_cm-1": 94, "symmetry": "A (∥ c)", "relative_intensity": 5, "raman_active": true, "kinetic_energy": "La 67%, S 18%"}, {"frequency_cm-1": 94, "symmetry": "E (⊥ c)", "relative_intensity": 0, "raman_active": true, "kinetic_energy": "La 70%, Sn 18%"}, {"frequency_cm-1": 103, "symmetry": "E (⊥ c)", "relative_intensity": 2, "raman_active": true, "kinetic_energy": "La 64%, Mn 19%"}, {"frequency_cm-1": 109, "symmetry": "E (⊥ c)", "relative_intensity": 0, "raman_active": true, "kinetic_energy": "La 69%, S 23%"}, {"frequency_cm-1": 113, "symmetry": "A (∥ c)", "relative_intensity": 1, "raman_active": true, "kinetic_energy": "Sn 39%, La 34%, S 24%"}, {"frequency_cm-1": 119, "symmetry": "A (∥ c)", "relative_intensity": 61, "raman_active": true, "kinetic_energy": "S 43%, La 37%, Sn 16%"}, {"frequency_cm-1": 130, "symmetry": "E (⊥ c)", "relative_intensity": 24, "raman_active": true, "kinetic_energy": "S 82%"}, {"frequency_cm-1": 133, "symmetry": "A (∥ c)", "relative_intensity": 2, "raman_active": true, "kinetic_energy": "La 58%, Sn 25%, S 16%"}, {"frequency_cm-1": 145, "symmetry": "A (∥ c)", "relative_intensity": 19, "raman_active": true, "kinetic_energy": "La 38%, S 29%, Mn 29%"}, {"frequency_cm-1": 147, "symmetry": "E (⊥ c)", "relative_intensity": 3, "raman_active": true, "kinetic_energy": "S 73%, La 18%"}, {"frequency_cm-1": 154, "symmetry": "E (⊥ c)", "relative_intensity": 33, "raman_active": true, "kinetic_energy": "S 70%, La 18%"}, {"frequency_cm-1": 158, "symmetry": "A (∥ c)", "relative_intensity": 0, "raman_active": true, "kinetic_energy": "La 86%"}, {"frequency_cm-1": 169, "symmetry": "E (⊥ c)", "relative_intensity": 100, "raman_active": true, "kinetic_energy": "S 55%, Mn 34%"}, {"frequency_cm-1": 175, "symmetry": "A (∥ c)", "relative_intensity": 0, "raman_active": true, "kinetic_energy": "S 94%"}, {"frequency_cm-1": 177, "symmetry": "E (⊥ c)", "relative_intensity": 4, "raman_active": true, "kinetic_energy": "S 88%"}, {"frequency_cm-1": 180, "symmetry": "A (∥ c)", "relative_intensity": 7, "raman_active": true, "kinetic_energy": "S 84%"}, {"frequency_cm-1": 185, "symmetry": "E (⊥ c)", "relative_intensity": 2, "raman_active": true, "kinetic_energy": "S 89%"}, {"frequency_cm-1": 187, "symmetry": "A (∥ c)", "relative_intensity": 3, "raman_active": true, "kinetic_energy": "S 87%"}, {"frequency_cm-1": 194, "symmetry": "E (⊥ c)", "relative_intensity": 22, "raman_active": true, "kinetic_energy": "S 94%"}, {"frequency_cm-1": 197, "symmetry": "E (⊥ c)", "relative_intensity": 8, "raman_active": true, "kinetic_energy": "S 91%"}, {"frequency_cm-1": 200, "symmetry": "A (∥ c)", "relative_intensity": 3, "raman_active": true, "kinetic_energy": "S 89%"}, {"frequency_cm-1": 205, "symmetry": "E (⊥ c)", "relative_intensity": 21, "raman_active": true, "kinetic_energy": "S 94%"}, {"frequency_cm-1": 217, "symmetry": "A (∥ c)", "relative_intensity": 35, "raman_active": true, "kinetic_energy": "S 87%"}, {"frequency_cm-1": 230, "symmetry": "A (∥ c)", "relative_intensity": 2, "raman_active": true, "kinetic_energy": "S 91%"}, {"frequency_cm-1": 236, "symmetry": "E (⊥ c)", "relative_intensity": 73, "raman_active": true, "kinetic_energy": "S 91%"}, {"frequency_cm-1": 238, "symmetry": "A (∥ c)", "relative_intensity": 0, "raman_active": true, "kinetic_energy": "S 95%"}, {"frequency_cm-1": 239, "symmetry": "E (⊥ c)", "relative_intensity": 35, "raman_active": true, "kinetic_energy": "S 92%"}, {"frequency_cm-1": 245, "symmetry": "A (∥ c)", "relative_intensity": 2, "raman_active": true, "kinetic_energy": "S 97%"}, {"frequency_cm-1": 264, "symmetry": "A (∥ c)", "relative_intensity": 0, "raman_active": true, "kinetic_energy": "S 96%"}, {"frequency_cm-1": 284, "symmetry": "E (⊥ c)", "relative_intensity": 1, "raman_active": true, "kinetic_energy": "S 97%"}, {"frequency_cm-1": 293, "symmetry": "E (⊥ c)", "relative_intensity": 39, "raman_active": true, "kinetic_energy": "S 95%"}, {"frequency_cm-1": 342, "symmetry": "E (⊥ c)", "relative_intensity": 35, "raman_active": true, "kinetic_energy": "S 81%, Sn 18%", "motion": "stretches Sn–S"}, {"frequency_cm-1": 342, "symmetry": "A (∥ c)", "relative_intensity": 0, "raman_active": true, "kinetic_energy": "S 98%", "motion": "stretches Sn–S"}, {"frequency_cm-1": 344, "symmetry": "A (∥ c)", "relative_intensity": 0, "raman_active": true, "kinetic_energy": "S 99%", "motion": "stretches Sn–S"}, {"frequency_cm-1": 354, "symmetry": "E (⊥ c)", "relative_intensity": 0, "raman_active": true, "kinetic_energy": "S 80%, Sn 19%", "motion": "stretches Sn–S"}, {"frequency_cm-1": 391, "symmetry": "A (∥ c)", "relative_intensity": 12, "raman_active": true, "kinetic_energy": "S 82%, Sn 18%", "motion": "stretches Sn–S"}, {"frequency_cm-1": 394, "symmetry": "A (∥ c)", "relative_intensity": 11, "raman_active": true, "kinetic_energy": "S 82%, Sn 18%", "motion": "stretches Sn–S"}]}, "ground_state": {"method": "r²SCAN", "program": "dft", "energy_above_hull_meV_per_atom": 0, "magnetic_order": "ferromagnetic", "kind_of_order_is_decided_in_this_method": false}, "notes_on_the_results": {"notes": ["Those differ slightly, which adds to the error of any difference between the runs, and can by itself fail a check.", "HSE06 gave no electronic permittivity. The response to a field didn't converge with the k-points of our usual mesh, and no finer one was run. So PBEsol stood in for HSE06, with a U of 3.9 eV on Mn. In our tests PBEsol+U's value was 8 to 34% above HSE06's in seven magnets, and 81% in one with a narrow gap, so it doesn't compare well with another crystal's in HSE06.", "The Born charges, as means over directions and each element's atoms, are 4.24 for La, 2.22 for Mn, 3.24 for Sn and −2.44 for S. A line's dipole needn't follow from the mean Born charges, since their principal values run from 3.44 to 5.19 for La and from −3.38 to −1.67 for S.", "The remaining notes are on the crystal's structure and ground state.", "The magnetic order is undecided, since the lowest states are too close to rank with confidence.", "The gap depends on the order: in r²SCAN and on the same k-points, another state, with opposed spins and no net moment, has a gap that is 0.14 eV wider.", "Without a U, the gap in r²SCAN of a compound with moments on an open d shell can be several times too narrow."]}, "run_times": {"this_property": ["r²SCAN finite-difference Γ-point phonons with their ground state (23 atoms, 36 k-points, spin-polarised): 9.8 min on 16 vCPUs (AMD EPYC).", "r²SCAN single point with Berry-phase polarisation, 47 runs (23 atoms, 45 k-points, spin-polarised): 20 to 93 s each on 16 vCPUs, summing to 30 min.", "HSE06 single point (23 atoms, 9 k-points, spin-polarised): 60 s on 16 vCPUs (AMD EPYC).", "HSE06 DFPT permittivity and Born charges with their ground state (23 atoms, 9 k-points, spin-polarised): 24 min on 32 vCPUs (AMD EPYC).", "PBEsol+U single point (23 atoms, 24 k-points, spin-polarised): 19 s on 4 vCPUs (AMD EPYC).", "PBEsol+U single point (23 atoms, 72 k-points, spin-polarised): 17 s on 16 vCPUs (AMD EPYC).", "PBEsol+U single point with band energies, 2 runs (23 atoms, 72 k-points, spin-polarised): 34 s (bands at 33 k-points) and 41 s (bands at 29 k-points) on 16 vCPUs (AMD EPYC).", "PBEsol+U DFPT permittivity and Born charges with their ground state (23 atoms, 9 k-points, spin-polarised): 1.7 min on 16 vCPUs (AMD EPYC).", "PBEsol+U DFPT permittivity and Born charges with their ground state (23 atoms, 36 k-points, further k-points of its own for the field's response, spin-polarised): 2.1 min on 16 vCPUs (AMD EPYC).", "Together these used 25 vCPU-hours."]}}